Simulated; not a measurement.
{"material": "amorphous Si₃N₄", "defect": "interstitial B", "method": "These results are calculated by density functional theory, in the hybrid HSE06 unless a key names another functional. The film is modelled by 6 periodic cells, with no surface, which were chosen from 32 for a low energy, a wide gap and few dangling bonds. First learned NEP potentials quenched them from the melt at about 20 K/ps and a chosen density, with springs against gas molecules, and the learned PET-MAD-S 1.6 annealed those. r²SCAN then aged each by keeping whichever of over 100 local disturbances lowered it, and r²SCAN+rVV10 relaxed it to zero stress. Plain r²SCAN then relaxed its atoms once more. Each site is a random hollow of a cell. The film only relaxes about the defect, and isn't melted or annealed with it, so an impurity that was there during growth may be bonded otherwise. The search can move the defect by a bond or more, and to another place at each charge. Our plane-wave PAW DFT code relaxed each charge at fixed volume and spin, first in r²SCAN (500 eV) from distorted starts and from the neighbouring charges' structures, and then in HSE06 (450 eV) from the best of those, at Γ. Spin–orbit coupling and zero-point motion are left out. Charged cells have Kumagai and Oba's correction, and vertical levels that of Gake et al., both in our own code, with the film's dielectric constants from perturbation theory in r²SCAN, at Γ in one to three of its cells.", "known_error": "In our tests, mostly on vacancies, H and main-group guests in oxides and nitrides, a site's thermodynamic level in HSE06 moved by 0.05 eV in VASP at the same structures (root mean square), by 0.2 in a cell four times as large, and by 0.2 with 60% more starts, which moved a mean of six sites by 0.1. Most hardly moved, and a few by 1 eV or more. Those starts moved HSE06's vertical levels by 0.4 eV, and formation energies in both HSE06 and r²SCAN by 0.2, apart from two sites in Si₃N₄. Where we compared them, HSE06's gaps of such cells lay from about 1.5 eV under measured ones (SiO₂ and AlN) to about 1 over (Nb₂O₅), so whether a level near an edge is in a real film's gap isn't settled.", "check_against_measurements": "We found no measured level of an identified defect in an amorphous nitride. In HSE06, eleven vertical levels in amorphous oxides were 0.9 eV from measured absorption, photoemission and detrapping energies (root mean square), which misses our bar of 0.6, though an absorption also has the attraction that these leave out. The error in a change was 1.2 eV, against 2.1 for predicting none. HSE06's thermodynamic levels in two silicate glasses failed against redox potentials in melts: under 80% of pairs were in order, and changes were worse than predicting none. A melt compensates each charge and these cells don't, and the errors follow the defect's charge, by about 1 eV for each unit.", "definitions": "A level is the Fermi level at which two relaxed charges are equal in energy, whatever barrier lies between them. A vertical level keeps the atoms of its first charge, and has no attraction between electron and hole. Each method's edges are its own highest filled and lowest empty levels of the same cell with nothing added. They can be tail states, and they and the film's own traps can lie on the miscoordinated atoms that a fast quench leaves. U is the level at which a charge gains an electron less that at which it loses one. It is given only at sites where every carrier is on or beside the defect, and the spin on the B changes in both steps with no bond between anions made or broken, so its mean needn't be the difference of the mean levels. A carrier counts as spread if under about half of it lies in a sphere of 15 atoms' volume. So small a cell can't hold a shallow, hydrogen-like state. A state with no unpaired electron is spin-restricted. Each method has its own state of each charge, which is the lowest that it found, except that one with a spread carrier has to be 0.7 eV lower to count, and one with a carrier trapped elsewhere 0.5 eV. Charges that weren't tried can be lower, as the film itself can trap further carriers. A bond is any contact within 0.45 Å of the covalent radii's sum that no third atom bridges at over 80°. Formation energies have the Fermi level at the method's own valence edge, and exchange atoms with α-rhombohedral B. They leave out what the glass itself gained, where undoing the defect shows a gain. If the B held all the change, its formal valence would be the charge. An atom's spin or share is that in its Voronoi cell.", "charges_tried": ["+3", "+2", "+1"], "site": "4 of 6", "place_angstrom": [4.59, 1.92, 7.26], "the_host_cells_atoms_by_number_of_bonds_in_r2scan": {"N": {"2": 3, "3": 56, "4": 5}, "Si": {"4": 46, "5": 2}}, "structure_before_relaxing_made_from_the_r2scan_host": {"lattice_angstrom": [[10.895, -0.11, -0.23], [-0.111, 10.593, 0.037], [-0.231, 0.037, 10.568]], "positions_angstrom": {"N1": [8.18, 4.23, 0.93], "N2": [6.52, 0.1, 9.46], "N3": [7.82, 9.2, 4.79], "N4": [3.16, 2.53, 0.58], "N5": [0.16, 4.86, 8.09], "N6": [5.73, 0.32, 6.84], "N7": [5.23, 3.56, 2.25], "N8": [5.9, 0.13, 4.06], "N9": [1.57, 10.33, 7.78], "N10": [7.11, 6.58, 0.59], "N11": [5.29, 4.15, 7.15], "N12": [2.09, 9.65, 10.44], "N13": [7.27, 9.54, 2.02], "N14": [4.32, 7.58, 6.56], "N15": [3.23, 3.65, 5.17], "N16": [2.48, 4.24, 2.72], "N17": [7.47, 2.34, 8.16], "N18": [1.25, 0.19, 2.22], "N19": [9.86, 2.35, 6.88], "N20": [9.54, 6.27, 9.98], "N21": [8.59, 1.46, 0.4], "N22": [4.88, 6.47, 9.06], "N23": [1.02, 7.09, 6.51], "N24": [9.58, 3.28, 4.01], "N25": [4.81, 5.26, 4.49], "N26": [6.9, 1.74, 2.34], "N27": [1.92, 1.7, 6.45], "N28": [6.91, 8.38, 7.76], "N29": [8.71, 10.39, 7.96], "N30": [4.51, 9.2, 8.72], "N31": [4.66, 8.19, 0.63], "N32": [4.71, 6.1, 1.79], "N33": [8.92, 7.16, 2.11], "N34": [7.29, 5.13, 8.63], "N35": [2.18, 9.92, 4.8], "N36": [9.76, 3.53, 9.56], "N37": [10.87, 2.75, 1.55], "N38": [7.17, 5.26, 3.31], "N39": [8.37, 8.78, 10.25], "N40": [5.85, 2.62, 10.38], "N41": [7.79, 4.11, 5.99], "N42": [1.22, 1.8, 4.05], "N43": [1.27, 2.48, 8.97], "N44": [5.33, 8.03, 3.6], "N45": [9.33, 7.93, 6.5], "N46": [3.6, 4.05, 9.38], "N47": [-0.28, 8.82, 8.97], "N48": [2.66, 8.55, 2.48], "N49": [1.31, 4.8, 0.21], "N50": [10.42, 10.21, 5.78], "N51": [2.99, 6.85, 4.39], "N52": [9.47, 0.51, 3.03], "N53": [5.72, 2.46, 4.88], "N54": [2.82, 5.52, 7.28], "N55": [0.02, 5.5, 2.73], "N56": [2.38, 7.81, 8.79], "N57": [3.78, 1.49, 3.0], "N58": [8.13, 1.24, 5.53], "N59": [3.88, 1.31, 8.79], "N60": [9.49, 5.95, 4.81], "N61": [0.95, 4.51, 5.32], "N62": [0.29, 7.95, 4.06], "N63": [0.25, 8.2, 1.18], "N64": [6.75, 6.78, 5.57], "Si65": [7.53, 9.54, 8.91], "Si66": [2.08, 3.61, 10.06], "Si67": [6.29, 0.96, 5.51], "Si68": [5.5, 5.11, 2.94], "Si69": [5.27, 7.87, 7.98], "Si70": [10.62, 7.15, 2.35], "Si71": [8.03, 5.71, 1.96], "Si72": [4.94, 7.01, 5.02], "Si73": [5.34, 6.65, 0.23], "Si74": [1.35, 0.1, 6.06], "Si75": [7.65, 8.09, 6.18], "Si76": [7.79, 5.53, 4.99], "Si77": [4.2, 5.05, 8.19], "Si78": [5.13, 0.16, 8.33], "Si79": [10.46, 7.28, 5.35], "Si80": [6.63, 3.06, 1.33], "Si81": [-0.21, 3.17, 8.38], "Si82": [4.85, 3.74, 5.55], "Si83": [8.1, 0.59, 1.91], "Si84": [1.75, 2.88, 5.28], "Si85": [2.38, 0.58, 3.5], "Si86": [2.02, 8.28, 4.08], "Si87": [7.11, 1.65, 9.69], "Si88": [3.44, 8.7, 9.91], "Si89": [10.62, 5.05, 9.49], "Si90": [6.99, 3.97, 7.55], "Si91": [8.9, 2.9, 5.45], "Si92": [9.89, 9.35, 7.28], "Si93": [9.53, 2.9, 0.5], "Si94": [7.93, 5.56, 10.0], "Si95": [7.91, 8.21, 1.15], "Si96": [9.12, -0.08, 4.68], "Si97": [0.98, 4.37, 1.87], "Si98": [1.35, 9.15, 8.96], "Si99": [4.19, 7.75, 2.26], "Si100": [2.68, 7.22, 7.19], "Si101": [3.54, 2.98, 2.14], "Si102": [11.0, 1.32, 2.58], "Si103": [2.93, 5.1, 4.26], "Si104": [5.48, 1.63, 3.37], "Si105": [6.51, 9.3, 3.63], "Si106": [1.56, 9.36, 1.39], "Si107": [1.18, 5.39, 6.84], "Si108": [2.27, 1.35, 8.1], "Si109": [10.42, 4.69, 4.07], "Si110": [8.53, 1.32, 7.27], "Si111": [9.9, 7.98, 10.1], "Si112": [4.21, 2.55, 9.93], "B113": [4.59, 1.92, 7.26]}}, "gap_in_hse06_ev": 4.14, "gap_in_r2scan_ev": 3.26, "levels": [{"charges": "+3/+2", "above_valence_edge_in_hse06_ev": 1.75, "below_conduction_edge_in_hse06_ev": 2.39, "above_valence_edge_in_r2scan_ev": 0.98}, {"charges": "+2/+1", "above_valence_edge_in_hse06_ev": 0.87, "below_conduction_edge_in_hse06_ev": 3.27, "above_valence_edge_in_r2scan_ev": 0.33}, {"charges": "+3/+1", "above_valence_edge_in_hse06_ev": 1.31, "below_conduction_edge_in_hse06_ev": 2.83, "above_valence_edge_in_r2scan_ev": 0.65}], "vertical_levels": [{"from_charge": "+3", "to_charge": "+2", "above_valence_edge_in_hse06_ev": 2.99, "below_conduction_edge_in_hse06_ev": 1.15}, {"from_charge": "+2", "to_charge": "+3", "above_valence_edge_in_hse06_ev": -0.15, "below_conduction_edge_in_hse06_ev": 4.29, "notes_on_hse06": ["Here it lies within the valence band."]}, {"from_charge": "+2", "to_charge": "+1", "above_valence_edge_in_hse06_ev": 3.34, "below_conduction_edge_in_hse06_ev": 0.8}], "u_by_charge_in_hse06_ev": {"+2": -0.89}, "states_in_hse06": [{"charge": "+3", "unpaired_electrons": 0, "lowest_of_the_charges_tried_at_fermi_levels": "below 1.31 eV", "formation_energy_in_r2scan_ev": -0.61, "correction_included_in_hse06_ev": 2.2, "bonds_of_the_added_B": "N at 1.43, N at 1.53, N at 1.55 Å", "unpaired_electrons_tried_in_either_method": [0], "starts": {"HSE06": 1, "r²SCAN": 10}, "largest_force_ev_per_angstrom": 0.025, "relaxed_positions_of_atoms_that_moved_over_0.15_angstrom": {"N6": [5.45, 1.04, 6.93], "N11": [5.17, 3.68, 7.23], "N28": [6.84, 8.52, 7.68], "N34": [7.12, 5.08, 8.68], "N53": [5.79, 2.53, 4.76], "N59": [4.01, 1.6, 8.64], "Si67": [6.37, 1.11, 5.47], "Si112": [4.24, 2.68, 10.06], "B113": [4.85, 2.21, 7.49]}}, {"charge": "+2", "unpaired_electrons": 1, "carriers": "on or beside the defect", "formation_energy_in_r2scan_ev": 0.37, "correction_included_in_hse06_ev": 0.99, "bonds_of_the_added_B": "N at 1.42, N at 1.43 Å", "atoms_with_most_spin": [{"atom": "B113", "spin": 0.64}], "other_minima": [{"uncorrected_energy_over_this_in_hse06_ev": 0.19, "unpaired_electrons": 1}], "unpaired_electrons_tried_in_either_method": [1], "starts": {"HSE06": 2, "r²SCAN": 14}, "largest_force_ev_per_angstrom": 0.031, "relaxed_positions_of_atoms_that_moved_over_0.15_angstrom": {"N3": [7.62, 9.41, 4.98], "N6": [5.59, 0.47, 6.72], "N53": [5.55, 2.39, 5.05], "Si67": [6.7, 0.24, 5.44], "B113": [5.1, 1.69, 6.2]}}, {"charge": "+1", "unpaired_electrons": 0, "carriers": "on or beside the defect", "lowest_of_the_charges_tried_at_fermi_levels": "above 1.31 eV", "formation_energy_in_r2scan_ev": 0.7, "correction_included_in_hse06_ev": 0.35, "bonds_of_the_added_B": "N at 1.42, N at 1.58, Si at 1.97 Å", "unpaired_electrons_tried_in_either_method": [0, 2], "starts": {"HSE06": 1, "r²SCAN": 28}, "largest_force_ev_per_angstrom": 0.015, "relaxed_positions_of_atoms_that_moved_over_0.15_angstrom": {"N6": [5.44, 0.66, 6.89], "N59": [3.94, 1.4, 8.6], "N61": [0.82, 4.44, 5.43], "Si78": [5.19, 0.06, 8.45], "Si82": [4.62, 3.24, 5.94], "Si103": [3.09, 5.13, 4.23], "B113": [4.5, 1.7, 7.15]}}]}